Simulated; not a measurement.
{"formula": "La2ZnTiO6", "space_group": "P2_1/c", "property": "point defect", "of": {"defect": "O vacancy", "site": ["O", "4e", 0.3433, 0.2192, 0.0446]}, "method": {"name": "HSE06 supercell at one k-point, with the atoms held where r²SCAN left them after a search in PBEsol, and corrected for its size", "program": "VASP 6.6.1, with our DFT code for the band gap and the permittivities, and pydefect 0.10.1 for the correction", "known_error": "Seven anion vacancies' levels were 0.5 eV from measured ones on average."}, "notes": ["The remaining notes are on the crystal's structure and ground state.", "In a wide-gap oxide of Ti, V, Nb, Ta, Mo or W, the gap in r²SCAN is typically 0 to 15% below the measured edge of absorption, by our tests."], "caution": "Some of these results are doubtful; see the notes after them.", "values": {"host_band_gap_eV": 4.69, "stable_charges": [2, 1, 0, -1], "transition_levels": [{"charges": "+2/+1", "above_valence_band_eV": 3.16, "below_conduction_band_eV": 1.52}, {"charges": "+1/0", "above_valence_band_eV": 3.24, "below_conduction_band_eV": 1.44}, {"charges": "0/-1", "above_valence_band_eV": 3.83, "below_conduction_band_eV": 0.85}]}, "structure": {"cell": {"a": 5.568, "b": 5.629, "c": 9.651, "beta": 125.17}, "sites": [["La", "4e", 0.2572, 0.0387, 0.7492], ["Zn", "2a", 0, 0, 0], ["Ti", "2d", 0.5, 0, 0.5], ["O", "4e", 0.1773, 0.0205, 0.2588], ["O", "4e", 0.2628, 0.7023, 0.0421], ["O", "4e", 0.3433, 0.2192, 0.0446]], "relaxed_in": "r²SCAN", "starting_structure": "a measured one from the Crystallography Open Database"}, "ground_state": {"method": "r²SCAN", "program": "our DFT code", "energy_above_hull_meV_per_atom": 0, "magnetic_order": "none"}, "notes_on_the_results": {"notes": ["Charges from +2 to −2 were calculated, in a supercell of 80 atoms whose images lie 11.1 Å apart. There, at one mean-value k-point, away from Γ, VASP relaxed 14 defect structures with PBEsol, and then, with r²SCAN, the best at each charge that the defect held. A relaxation stops, often at its first step in the second functional, once it is predicted to gain under 4 meV more in the first or 8 meV in the second, and that gain is counted. One that runs out of steps may have up to 50 meV left. The size correction (after Kumagai and Oba) uses a static permittivity of 37 to 40 by axis. Of three sites it is on the one that is lowest at a charge of +2, by 0.05 and 0.10 eV in PBEsol. Its other charges were started only there, and on another site its levels may differ.", "VASP then ran HSE06 on four of the defect's structures and on the perfect cell, with the atoms held. Those are the states that were stable in r²SCAN or might become so, and the hybrid hasn't tested any other charge. The valence-band top is the perfect cell's highest level, moved by r²SCAN's step from its k-point to the true top, and the gap of 4.7 eV is HSE06's by our DFT code.", "As the Fermi level rises through the gap, the defect's charge goes from +2 to +1, then 0, then −1. (+2/+1) lies 3.16 eV above the valence-band top and 1.52 eV below the conduction-band bottom. (+1/0) lies 3.24 eV above the valence-band top and 1.44 eV below the conduction-band bottom. (0/−1) lies 3.83 eV above the valence-band top and 0.85 eV below the conduction-band bottom.", "Counting from the valence-band top, the study from r²SCAN's energies, in the same gap, has (+2/+1) at 3.15 eV; (+1/0) at 3.26 eV; (0/−1) at 4.03 eV.", "At a charge of +2, its nearest Ti (at first 1.97 Å away) moves about 0.2 Å outwards, and its nearest Zn (at first 2.10 Å away) moves about 0.15 Å outwards. At a charge of +1, with one unpaired electron and 47% of the atoms' spin on one Ti, one Zn and one La, its nearest Ti (at first 1.97 Å away) moves about 0.1 Å outwards, and its nearest Zn (at first 2.10 Å away) moves by under 0.05 Å on average. At a charge of 0, its nearest Ti (at first 1.97 Å away) moves about 0.05 Å outwards, and its nearest Zn (at first 2.10 Å away) moves about 0.6 Å inwards. At a charge of −1, with one unpaired electron and 89% of the atoms' spin on one Ti, its nearest Ti (at first 1.97 Å away) moves about 0.05 Å inwards, and its nearest Zn (at first 2.10 Å away) moves about 0.65 Å inwards.", "The charge +1 is stable by only 0.04 eV, which is within this method's error, so it may not be stable at all. In the study in r²SCAN, the last electron at a charge of −1 is bound hardly more deeply, if at all, than one that traps itself in the perfect crystal, which gains 0.64 eV with its self-interaction avoided. So it may belong or pass to the host, and that charge may not be stable. In such a compound of Ti, HSE06's gap may be too wide as well as too narrow, and the levels' depths err with it."]}, "run_times": {"this_property": ["Our DFT code, r²SCAN single point (20 atoms, 36 k-points): 17 s on 4 vCPUs (AMD EPYC).", "Our DFT code, HSE06 single point with band energies (20 atoms, 24 k-points, bands at 5 k-points): 2.1 min on 16 vCPUs (AMD EPYC).", "Our DFT code, r²SCAN single point with band energies (20 atoms, 72 k-points, bands at 4 k-points): 25 s on 4 vCPUs (AMD EPYC).", "Our DFT code, r²SCAN DFPT Γ-point phonons, permittivity and Born charges with their ground state (20 atoms, 36 k-points, further k-points of its own for the field's response): 48 s on 16 vCPUs (AMD EPYC).", "pydefect, finite-size charge corrections, 18 runs: 2 to 3 s each on 4 vCPUs, summing to 41 s.", "Its runs, timed or not, include those on the perfect crystal, and the semilocal search for the defect's structures."]}}